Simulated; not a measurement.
{"formula": "K2AgAsO4", "space_group": "I-4", "property": "electric field gradients and quadrupole couplings", "method": {"name": "r²SCAN", "program": "dft", "known_error": "In our tests on 74 crystals, 83 quadrupole couplings of various elements lay typically 10% from the measured ones, and within 25% four times in five, though small ones can be far off."}, "notes": ["The gradients are for atoms at rest. Vzz is the tensor's principal value of largest size. A coupling is the size of eQVzz/h, for the isotope's tabulated quadrupole moment Q (Stone, IAEA, INDC(NDS)-0833, 2021). A site's number counts its element's sites in the structure's order.", "The remaining notes are on the crystal's structure and ground state.", "r²SCAN puts Cu's and Ag's filled d levels too high, so such a compound's gap is typically 0.8 to 1.5 eV too narrow, and can close."], "structure": {"cell": {"a": 6.193, "c": 7.022}, "sites": [["K", "2a", 0, 0, 0], ["K", "2c", 0, 0.5, 0.25], ["Ag", "2b", 0, 0, 0.5], ["As", "2d", 0, 0.5, 0.75], ["O", "8g", 0.1414, 0.3232, 0.6129]], "relaxed_in": "r²SCAN", "starting_structure": "a calculated one from the Alexandria database"}, "values": {"sites": {"K1": {"Vzz_1e21_V_per_m2": 4.03, "asymmetry": 0.0, "isotope": "39K", "quadrupole_coupling_size_MHz": 5.87, "highest_NQR_line_MHz": 2.94}, "K2": {"Vzz_1e21_V_per_m2": -2.44, "asymmetry": 0.0, "isotope": "39K", "quadrupole_coupling_size_MHz": 3.56, "highest_NQR_line_MHz": 1.78}, "Ag": {"Vzz_1e21_V_per_m2": 14.0, "asymmetry": 0.0}, "As": {"Vzz_1e21_V_per_m2": 0.66, "asymmetry": 0.0, "Vzz_axis": "along c", "isotope": "75As", "quadrupole_coupling_size_MHz": 4.95, "highest_NQR_line_MHz": 2.48}, "O": {"Vzz_1e21_V_per_m2": 12.3, "asymmetry": 0.12, "isotope": "17O", "quadrupole_coupling_size_MHz": 7.62, "highest_NQR_line_MHz": 2.28}}}, "ground_state": {"method": "r²SCAN", "program": "dft", "energy_above_hull_meV_per_atom": 23, "magnetic_order": "none"}, "notes_on_the_results": {"notes": ["By Löwdin's projections, As's p orbital along the axis of Vzz holds 0.70 electrons, and the two across it 0.69 each on average. These counts move charge from anions to cations, so they compare only between sites with like neighbours, and to about 0.03 electron. In our tests an imbalance of under 0.2 electron followed the gradient poorly."]}, "run_times": {"this_property": ["r²SCAN single point with electric field gradients (8 atoms, 288 k-points): 16 s on 4 vCPUs (Intel Xeon).", "r²SCAN single point (8 atoms, 288 k-points): 28 s on 4 vCPUs (Intel Xeon).", "Together these used 2.9 vCPU-minutes."]}}